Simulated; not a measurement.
{"formula": "Cu3VTe3S", "space_group": "R3m", "property": "point defect", "of": {"defect": "Pm on Cu's site"}, "method": {"name": "r²SCAN supercell at one k-point, searched from several starting structures in PBEsol, corrected for its size, and set against HSE06's band edges, with the 4f electrons of Pm held in the core, as many as Pm³⁺ has", "program": "VASP 6.6.1, with our DFT code for the band edges and the permittivity, our DFT code for the search for higher spins, and pydefect 0.10.1 for the correction", "known_error": "This sort of defect wasn't checked systematically, but donors' levels deeper than 0.1 eV were 0.4 eV from measured ones on average, and anion vacancies' 0.6 eV; any level at which the 4f shell of Pm gains or loses an electron is missing, and so is any charge that needs one; formation energies were 0.5 eV off for Schottky and Frenkel pairs, nearly all in halides, and a like calculation of neutral oxygen vacancies was 0.8 eV off."}, "notes": ["Charges from +2 to 0 were calculated, in a supercell of 48 atoms whose images lie 9.9 Å apart. There, at one mean-value k-point, away from Γ, VASP relaxed ten defect structures with PBEsol, and then, with r²SCAN, the best at each charge that the defect held. A relaxation stops, often at its first step in the second functional, once it is predicted to gain under 4 meV more in the first or 8 meV in the second, and that gain is counted. One that runs out of steps may have up to 50 meV left. The size correction (after Kumagai and Oba) uses a static permittivity of 9.6 to 10.3 by axis.", "The remaining notes are on the crystal's structure and ground state.", "r²SCAN puts Cu's and Ag's filled d levels too high, so such a compound's gap is typically 0.6 to 1.1 eV too narrow, and can close."], "caution": "Some of these results are doubtful; see the notes after them.", "values": {"host_band_gap_eV": 1.05, "stable_charges": [2, 1, 0], "further_charges_may_be_stable": true, "transition_levels": [{"charges": "+2/+1", "above_valence_band_eV": 0.01, "below_conduction_band_eV": 1.04}, {"charges": "+1/0", "above_valence_band_eV": 0.52, "below_conduction_band_eV": 0.53}], "formation_energy_with_fermi_level_at_valence_band_top_eV": {"+2": 2.3, "+1": 2.3, "0": 2.82}, "formation_energy_with_fermi_level_in_mid_gap_eV": 2.82, "growth_for_these_energies": {"favours_the_defect": "most", "chemical_potentials_from_elements_at_0_K_eV": {"Pm": -4.54, "Cu": -0.05}, "in_equilibrium_with": ["solid Cu₃VTe₄ from the Materials Project", "solid Cu₃VTeS₃ from our own calculations", "solid Cu₇Te₄ from OQMD", "solid Pm₂S₃ (structure by analogy)", "solid V₃S₄ from the Materials Project"]}, "unpaired_electrons_outside_4f_shells": {"+2": 0, "+1": 1, "0": 2}, "capture_of_a_carrier": {"charge_before": 1, "captures": "electron", "zero_phonon_line_eV": 0.53, "relaxation_energy_eV": 0.06, "mean_phonon_energy_meV": null, "huang_rhys_factor": null, "classical_barrier_to_nonradiative_capture_eV": null, "emission_peak_if_radiative_eV": 0.46, "emission_width_at_300_K_eV": 0.14}}, "structure": {"cell": {"a": 8.055, "c": 10.308}, "sites": [["Cu", "9b", 0.1599, 0.8401, 0], ["V", "3a", 0, 0, 0.1677], ["Te", "9b", 0.1727, 0.8273, 0.2496], ["S", "3a", 0, 0, 0.9538]], "relaxed_in": "r²SCAN", "starting_structure": "a calculated one, made by putting other elements into a structure from the Materials Project or the Crystallography Open Database and relaxing it with the learned potential PET-OMat"}, "ground_state": {"method": "r²SCAN", "program": "our DFT code", "energy_above_hull_meV_per_atom": 3, "magnetic_order": "none"}, "notes_on_the_results": {"notes": ["Aligned by the mean electrostatic potential, HSE06's valence-band top lies 0.32 eV below r²SCAN's, and its conduction-band bottom 0.13 eV above r²SCAN's, whose gap is 0.60 eV with the supercell's settings. These values leave out spin–orbit coupling, which narrows the ground state's gap by 0.04 eV. Unless it is said below, a deep level stays put while those edges move, so its depth changes by that edge's shift.", "At a charge of +2, it has 1 S at 2.63 Å and 4 Te at 3.10 to 3.32 Å, where Cu had 1 S at 2.28 Å and 3 Te at 2.57 Å (of which 1 Te is now 3.82 Å away), and lies 1.8 Å off the site, and one S atom has moved 0.8 Å away from the defect's site. At a charge of +1, with one unpaired electron and 69% of the atoms' spin on one V, it has 1 S at 2.67 Å, 4 Te at 3.00 to 3.40 Å and 1 V at 3.19 Å, where Cu had 1 S at 2.28 Å, 3 Te at 2.57 Å and 1 V at 2.96 Å (of which 1 Te is now 3.70 Å away), and lies 1.6 Å off the site, and one S atom has moved 0.8 Å away from the defect's site. At a charge of 0, with two unpaired electrons and 67% of the atoms' spin on two V, it has 1 S at 2.67 Å, 4 Te at 3.02 to 3.36 Å and 1 V at 3.21 Å, where Cu had 1 S at 2.28 Å, 3 Te at 2.57 Å and 1 V at 2.96 Å (of which 1 Te is now 3.75 Å away), and lies 1.7 Å off the site, and one S atom has moved 0.7 Å away from the defect's site.", "These energies put the crystal 3 meV per atom above its competing phases of other formulas, which is within the functional's error, so it is taken as level with them, which narrows the chemical potentials' range or fixes them.", "Where a closed shell's last filled and first empty orbitals lay close in energy and were at least partly localised, our DFT code relaxed it in r²SCAN both without spin and as a triplet. For the charge of 0, where they lay 0.24 eV apart, the triplet was then relaxed in VASP too, and there it lies 0.51 eV lower than the closed shell once the spread carriers have moved with the band edges (0.25 eV lower before), and so takes its place. No state with opposed spins and no net moment was sought.", "At a charge of +1 the defect can capture an electron from the conduction-band bottom, which frees 0.53 eV. The atoms then move, and give 0.06 eV to phonons, so the emission peaks at 0.46 eV. They relax too little within the cell for the phonons' energy to be told from noise, but by a classical estimate the band is 0.14 eV wide at half its height at 300 K. As it came, that energy is 22 meV, for a Huang–Rhys factor of 3.0, which is only for information. The two states' parabolas cross 0.83 eV up, which is the classical barrier to capture without light. Any error in HSE06's gap passes into these energies. This isn't the light of a transition within Pm's own d or f shells, which wasn't calculated. With so little relaxation the barrier can't be told from noise either. In our tests in GaN, this method's emission peaks were 0.15 to 0.9 eV too low.", "The 4f electrons of Pm are held in the core, so any band edge, level or trapping that they would bring is left out. No run was made at a negative charge, since the search stops where PBEsol shows no level of the defect's own for more electrons, so such a state isn't ruled out. That near the valence-band top, and at so high a charge, (+2/+1) may not lie in the gap at all, given the error of the correction for the cell's size.", "The supercell's shape and volume were held, and the strain around this Pm reaches its images, so the formation energies may be too high or too low.", "The level (+2/+1) lies inside r²SCAN's own valence band, and would leave the gap if it moved with that edge to HSE06's. Each charge's spin was chosen at a k-point that splits degenerate levels, and in PBEsol unless another came close there or a triplet was run as above, so a higher one may be the true one. Only the nearest neighbours are listed, so longer bonds may be left out."]}, "run_times": {"this_property": ["Our DFT code, HSE06 single point with band energies (8 atoms, 108 k-points, bands at 5 k-points): 1.9 min on 16 vCPUs (Intel Xeon).", "Our DFT code, HSE06 single point (8 atoms, 108 k-points): 52 s on 16 vCPUs (Intel Xeon).", "Our DFT code, r²SCAN single point with band energies (8 atoms, 108 k-points, bands at 4 k-points): 13 s on 4 vCPUs (Intel Xeon).", "Our DFT code, r²SCAN DFPT Γ-point phonons, permittivity and Born charges with their ground state (8 atoms, 112 k-points, 250-point k-mesh for the density and further k-points of its own for the field's response): 66 s on 16 vCPUs (AMD EPYC).", "pydefect, finite-size charge corrections, 8 runs: 2 to 4 s each on 4 vCPUs, summing to 20 s.", "Our DFT code, r²SCAN relaxation of a supercell's atoms, to compare its spins, 2 runs (48 atoms, 1 k-point): 40 s (2 steps) and 12 min (spin-polarised, 3 steps) on 4 vCPUs (Intel Xeon).", "Its runs, timed or not, include those on the perfect crystal, and any on an element, but not those behind its hull of competing phases."]}}